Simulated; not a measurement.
{"formula": "MnPd5Zn4", "space_group": "P4/mmm", "property": "magnetic moments under pressure", "method": {"name": "r²SCAN, from cells of slightly less and more volume with the shape and atoms relaxed, at 0 K", "program": "dft", "known_error": "In our tests of r²SCAN on three strongly magnetic metals, the net moment's fall with pressure was within 12% of the measured one in two of them, but three times too small in YFe₂, and in 29 crystals whose d ln m/d ln V was 1 or more, another meta-GGA found no magnetic order in half, and typically differed by a factor of two in the rest."}, "notes": ["The remaining notes are on the crystal's structure and ground state.", "r²SCAN can give a metal moments that are too large, or that the real one lacks, and can choose the wrong order."], "caution": "The crystal's structure or ground state is in some doubt; see the notes after the results.", "structure": {"cell": {"a": 2.877, "c": 17.036}, "sites": [["Mn", "1a", 0, 0, 0], ["Pd", "1d", 0.5, 0.5, 0.5], ["Pd", "2h", 0.5, 0.5, 0.106], ["Pd", "2h", 0.5, 0.5, 0.3026], ["Zn", "2g", 0, 0, 0.204], ["Zn", "2g", 0, 0, 0.4013]], "relaxed_in": "r²SCAN", "starting_structure": "a calculated one from the Alexandria database"}, "values": {"log_moment_slope_with_log_volume": 0.36, "hydrostatic_bulk_modulus_GPa": 156}, "ground_state": {"method": "r²SCAN", "program": "dft", "energy_above_hull_meV_per_atom": 2, "magnetic_order": "antiferromagnetic"}, "notes_on_the_results": {"notes": ["With 2% less and more volume (steps of 0.02 in ln V), and the shape and atoms relaxed, in the same magnetic order, the pressure changes by +3.27 and −2.95 GPa, which is a bulk modulus of 156 GPa. Each 1% of volume changes a by 0.32% and c by 0.35%.", "The integral of the spin density's size, which is 0.45 μB per atom, changes by −0.73% when squeezed and by +0.70% when stretched, so d ln m/d ln V is 0.36.", "The remaining notes are on the crystal's structure and ground state.", "The crystal's relaxation moved far from the starting structure."]}, "run_times": {"this_property": ["r²SCAN relaxation in a fixed cell, 5 runs (20 atoms, 288 k-points, spin-polarised): from 35 s to 68 s (both of those: 3 steps) on 16 vCPUs, summing to 4.1 min."]}}